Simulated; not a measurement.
{"formula": "LaIrGe3", "space_group": "I4mm", "property": "Seebeck coefficient against doping and temperature", "of": {"carriers": "electrons"}, "method": {"name": "Boltzmann equation at a constant relaxation time, on HSE06's bands with spin–orbit coupling, as our own script fitted them to its levels and r²SCAN's", "program": "The DFT code and BoltzTraP2 26.3.1", "known_error": "In our tests on five undoped semimetals at 300 K, it had the wrong sign in two, and missed the measured coefficients by 8 to 79 μV/K, while it gave another, Fe₂VAl, a false gap of about 1 eV. In later tests with the DFT code on ScAs and WSi₂, whose bands overlap by over 1 eV, it had the right signs, and missed their small coefficients by up to 7 μV/K. Our only test on a doped crystal whose bands overlap by over 0.1 eV in r²SCAN was Cu₃SbSe₄, which is really a semiconductor, and there it missed measured coefficients by up to 370 μV/K."}, "notes": ["Each mass is that of one parabolic band with as many electrons and the same conductivity or Seebeck coefficient. Those are of the electrons alone, and count the undoped crystal's own among them.", "The values without an axis are for grains of all orientations side by side.", "While one sign of carrier conducts, the coefficient depends on how the relaxation time changes with energy, and not on its length. The second set of values has scattering in proportion to the density of states, which in doped crystals missed measurements by more, nearly always falling short, and sometimes had the wrong sign. Among undoped semimetals it had the measured sign in CoSi, NbP, NbAs, TaAs and ScAs, but on r²SCAN's bands not in Fe₂VAl.", "Doping only moves the Fermi level in the static crystal's bands, which is crude at 10²¹ per cm³. Phonon drag and polarons are left out, and whether the crystal can be so doped or so heated isn't calculated."], "caution": "Some of these results are doubtful; see the notes after them.", "structure": {"cell": {"a": 4.452, "c": 10.092}, "sites": [["La", "2a", 0, 0, 0], ["Ir", "2a", 0, 0, 0.3397], ["Ge", "2a", 0, 0, 0.5781], ["Ge", "4b", 0, 0.5, 0.2365]], "relaxed_in": "r²SCAN", "starting_structure": "a calculated one from the Materials Project"}, "values": {"net_doping_per_cm3": [1e+18, 1e+19, 1e+20, 1e+21], "seebeck_coefficient_microvolt_per_K": {"300 K": [1, 1, 1, 1], "600 K": [2, 2, 2, 1], "900 K": [2, 2, 2, 0]}, "seebeck_coefficient_with_scattering_by_density_of_states_microvolt_per_K": {"300 K": [1, 1, 1, 4], "600 K": [3, 3, 4, 6], "900 K": [4, 4, 5, 7]}, "seebeck_coefficient_by_axis_microvolt_per_K": {"a": {"300 K": [-1, -1, -1, -1], "600 K": [-2, -2, -2, -3], "900 K": [-4, -4, -4, -7]}, "c": {"300 K": [4, 4, 4, 4], "600 K": [8, 8, 8, 8], "900 K": [12, 12, 12, 12]}}, "conductivity_over_relaxation_time_1e18_per_ohm_m_s": {"300 K": [300, 300, 300, 300], "600 K": [300, 300, 300, 300], "900 K": [300, 300, 300, 300]}, "conductivity_over_relaxation_time_by_axis_1e18_per_ohm_m_s": {"a": {"300 K": [280, 280, 280, 290], "600 K": [280, 280, 280, 290], "900 K": [280, 280, 290, 290]}, "c": {"300 K": [340, 340, 340, 330], "600 K": [340, 340, 340, 330], "900 K": [340, 340, 340, 330]}}, "undoped_seebeck_coefficient_microvolt_per_K": {"300 K": 1, "600 K": 2, "900 K": 2}, "undoped_seebeck_coefficient_with_scattering_by_density_of_states_microvolt_per_K": {"300 K": 1, "600 K": 3, "900 K": 4}, "undoped_seebeck_coefficient_by_axis_microvolt_per_K": {"a": {"300 K": -1, "600 K": -2, "900 K": -4}, "c": {"300 K": 4, "600 K": 8, "900 K": 12}}, "undoped_conductivity_over_relaxation_time_1e18_per_ohm_m_s": {"300 K": 300, "600 K": 300, "900 K": 300}, "undoped_conductivity_over_relaxation_time_by_axis_1e18_per_ohm_m_s": {"a": {"300 K": 280, "600 K": 280, "900 K": 280}, "c": {"300 K": 340, "600 K": 340, "900 K": 340}}, "undoped_carriers_of_each_sign_per_cm3": {"300 K": 2.9e+21, "600 K": 2.9e+21, "900 K": 3e+21}, "fermi_level_above_the_conduction_band_bottom_eV": {"300 K": [1.23, 1.23, 1.24, 1.31], "600 K": [1.23, 1.23, 1.24, 1.31], "900 K": [1.23, 1.23, 1.24, 1.31]}, "conductivity_mass_in_electron_masses": {"300 K": [0.49, 0.49, 0.49, 0.52], "600 K": [0.49, 0.49, 0.49, 0.52], "900 K": [0.5, 0.5, 0.5, 0.53]}, "seebeck_mass_in_electron_masses": {"300 K": [0.67, 0.67, 0.67, 0.68], "600 K": [0.67, 0.67, 0.67, 0.7], "900 K": [0.68, 0.68, 0.68, 0.71]}, "overlap_of_these_bands_eV": 2.22}, "ground_state": {"method": "r²SCAN", "program": "dft", "energy_above_hull_meV_per_atom": 0, "magnetic_order": "none"}, "notes_on_the_results": {"notes": ["The bands are r²SCAN's, corrected by a fit to HSE06's own levels at 45 k-points. Near the edges the fit misses a point that is left out of it by about 7 meV, on average.", "The bands have an overlap of 2.22 eV, against an overlap of 1.93 eV in r²SCAN with spin–orbit coupling. A narrow gap or an overlap can change much with the method, and these results with it. HSE06 places f bands only roughly, so these results would be unreliable if the narrow f bands of La lay near a band edge, which this calculation doesn't tell.", "Within 0.3 eV of their bottom, the conduction bands have minima at a point near k = (0.25, 0, 0) (4 valleys, in one spin–orbit branch). Here k is in the reciprocal axes of the conventional cell. Valleys with a barrier of under 15 meV between them count as one. Where the coupling parts the spins, a valley that is named for a point may lie beside it.", "BoltzTraP2 interpolated the bands from 783 k-points that symmetry leaves distinct, and misses further points in and around the overlap by about 4 meV.", "If the real crystal has a gap, even HSE06 may leave it too narrow or closed, since the structure was relaxed without one, which can move the bonds that set it.", "The undoped crystal's own electrons and holes change the coefficient by 10 μV/K or more up to 10²¹ per cm³ at 300 K, up to 10²¹ at 600 K and up to 10²¹ at 900 K, and the second set's often at heavier doping and lower temperature too. Those values, of which some even have their sign reversed, hang on the overlap, and on giving electrons and holes the same relaxation time.", "The undoped values hang on the overlap, and the coefficient above all on the assumption that electrons and holes have the same relaxation time.", "No doping that was calculated gives the coefficient the carriers' own sign, so they have no power factor."]}, "run_times": {"this_property": ["r²SCAN+SOC single point with band energies, 10 runs (5 atoms, 512 k-points): from 12 s (bands at 12 k-points) to 26 s (bands at 122 k-points) on 16 vCPUs (AMD EPYC), summing to 3.4 min.", "r²SCAN+SOC single point with band energies (5 atoms, 512 k-points, bands at 4 k-points): 37 s on 4 vCPUs (AMD EPYC).", "Gaussian-process model of a hybrid's correction to the bands, 3 runs: 1 to 2 s each on 4 vCPUs (AMD EPYC), summing to 5 s.", "HSE06+SOC single point with band energies, 2 runs (5 atoms, 75 k-points, light settings): 5.3 min (bands at 15 k-points) and 6.2 min (bands at 18 k-points) on 16 vCPUs (AMD EPYC).", "BoltzTraP2, band interpolation and Boltzmann transport (5 atoms, 20 bands, 783 irreducible k-points): 47 s on 4 vCPUs (AMD EPYC).", "BoltzTraP2, band interpolation and search for valleys (5 atoms, 20 bands, 783 irreducible k-points): 32 s on 4 vCPUs (AMD EPYC).", "Together these used 4.1 vCPU-hours."]}}